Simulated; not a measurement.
{"material": "amorphous SiO₂/largely crystalline HfO₂ with an oxide layer of B, at 3.6×10¹⁴ cations/cm²", "family": "thinner and thicker dipole layers between amorphous silica and largely crystalline hafnia", "design": {"dopant": "B", "codopant": null, "share": 50, "cations": 4}, "added_cations_1e14_per_cm2": {"B": 3.63}, "method": "Learned potentials made this structure. NEP89 quenched the two films, and PET-MAD relaxed them, and then, with every mass set to 25 u, melted the middle of the stack at 5000 K, held it at 3200 K for 4.5 ps, cooled it to 1400 K in 9 ps and then to 100 K, and relaxed it. r²SCAN at 500 eV (PAW, Γ point, dipole correction) then relaxed it for up to 12 steps, towards 0.12 eV/Å. Atoms tagged 0 stayed where the potentials put them, and those tagged 2 moved as one body. The undoped stacks' and crystalline oxides' values were calculated beforehand in the DFT code, with the same PAW files. A threshold shift is the vacuum step of a blank, which is the same stack with a layer of HfO₂, less this stack's. The blank's layer has as many cations as this one. What HSE06 adds to the blank is taken from a blank with eight. No cell was tested for whether bonds still join the silica to the hafnia.", "check_against_measurements": "At this dose the method failed its check. With La, Al and Y, mean shifts from the blank were 0.165 V off, where predicting no shift gives 0.166, though the three came out in the measured order. From the stack with no layer, which wasn't the check's zero, they were 0.05 V off. The measured values were interpolated or scaled from other doses, and the other elements and quantities are unchecked at this one. No measured shift was compared for B.", "limits": "There is no silicon channel, gate metal or fixed charge, and the layer was put at the interface by hand. The potentials have no explicit long-range electrostatics. PET-MAD's energies favour large dipoles more than r²SCAN's do, so it probably exaggerates differences between layers. The slab's free faces can set its gap. The melt's height is fixed by an assumed volume for each oxide, which the added thickness mostly repeats.", "note": "This is one small glass. Its step scatters from glass to glass by 0.6 to 1.2 V, depending on the layer, so only the mean of many is a prediction. A state's shares are as the DFT code divides it among the atoms, and another division would give other shares.", "zero_of_the_shifts": "The blank only adds HfO₂ to HfO₂, which should shift nothing, yet its vacuum step lies 0.21 ± 0.05 V from that of the stack with no layer, for an unknown cause. So the zero of these shifts is unsure by about that much, and those from the blank were mostly more negative than the measured ones. This layer's mean shift is negative from the blank and positive from the stack with no layer, so the calculation doesn't show which way it moves a threshold.", "threshold_shift_of_all_cells_V": {"mean": -0.098, "standard_error": 0.08, "cells": 127, "mean_from_the_stack_with_no_layer": 0.111}, "r2SCAN": {"vacuum_step_hafnia_less_silica_eV": -1.44, "slab_gap_eV": 4.353, "highest_filled_state_shares": {"O": 0.95, "Si": 0.0, "Hf": 0.05, "B": 0.0}, "lowest_empty_state_shares": {"O": 0.48, "Si": 0.0, "Hf": 0.51, "B": 0.0}, "threshold_shift_V": -0.262, "largest_force_left_eV_per_angstrom": 0.098, "dopants": {"B": {"effective_coordination_number": 2.96, "oxygen_bond_angstrom": 1.37, "share_of_its_oxygens_on_Si": 0.09, "share_of_its_oxygens_on_Hf": 0.82}}, "Si_O_Si_bridges": 47, "oxygens_on_one_Si": 2, "O_O_bonds": 0}, "structure_from_the_learned_potentials": {"cell_angstrom": [10.5, 10.5, 27.0], "elements": "O Si Si O O Si Si O O Si O O Si O O O O O Si O O O O O O O O O Si O O Si O O O Si Si O O O Si O O O Si O O Si O O Si Si Si O Si O O O O Si O O Si Si Si O Si Si O O O O O O Hf O Hf Hf O O O O Hf Hf O Hf O O O O O O Hf Hf O O Hf Hf O O Hf O O Hf Hf O O O O Hf Hf O O Hf O O Hf O O O O O Hf O O Hf O Hf O Hf O O O O Hf O O O Hf O O O O Hf B O O O B B O B O O", "tags": "0111010000010110100011110101010100000000111101111010001110010101110110011122112221212211122212112211221222211112112111221212121112222212112211211111111111", "positions_angstrom": [[0.079, 10.281, 7.414], [7.427, 2.961, 11.327], [6.897, 5.63, 10.475], [1.199, 3.533, 9.528], [1.404, 2.57, 7.211], [6.46, 3.264, 8.779], [5.028, 10.358, 6.779], [2.867, 2.865, 5.1], [10.083, 4.404, 7.434], [9.795, 4.608, 5.823], [2.537, 8.238, 8.183], [7.609, 2.655, 9.735], [1.362, 2.436, 5.589], [9.311, 8.302, 11.454], [4.747, 0.305, 10.782], [9.0, 10.304, 5.255], [7.819, 6.85, 9.977], [5.268, 10.115, 8.358], [1.043, 3.939, 8.01], [8.203, 4.44, 5.472], [8.811, 9.118, 8.97], [5.608, 6.218, 11.249], [0.697, 2.299, 11.652], [0.838, 9.037, 10.003], [4.459, 1.349, 6.475], [10.152, 0.057, 12.046], [0.972, 0.906, 5.199], [4.528, 8.227, 9.988], [0.024, 10.211, 5.777], [0.606, 6.368, 12.784], [4.045, 9.175, 6.246], [4.746, 1.922, 10.723], [6.815, 3.069, 7.255], [0.403, 8.743, 5.256], [2.076, 5.134, 7.616], [9.358, 0.05, 8.467], [3.682, 5.298, 7.838], [0.218, 3.483, 5.062], [10.279, 6.094, 5.373], [7.656, 1.917, 5.136], [4.249, 6.746, 10.562], [1.376, 8.89, 12.636], [7.616, 4.575, 11.483], [3.248, 2.418, 11.031], [0.621, 7.326, 5.996], [3.843, 5.636, 9.424], [5.908, 2.503, 11.732], [5.362, 9.599, 9.898], [6.836, 9.274, 10.532], [2.228, 7.192, 5.785], [0.218, 9.149, 11.531], [4.264, 2.882, 5.947], [7.805, 0.562, 6.001], [8.265, 0.832, 7.546], [9.905, 1.424, 11.275], [5.112, 2.48, 9.239], [6.416, 4.851, 9.126], [6.435, 10.212, 5.996], [4.238, 3.925, 7.204], [1.617, 6.124, 11.54], [4.31, 6.599, 7.084], [1.077, 6.542, 10.02], [3.308, 7.849, 6.794], [1.835, 3.181, 10.963], [1.128, 7.8, 8.924], [9.774, 1.034, 9.694], [7.058, 3.302, 5.684], [8.182, 8.391, 10.277], [3.066, 6.872, 11.654], [5.545, 3.432, 5.067], [0.199, 7.421, 7.58], [8.623, 2.122, 11.986], [9.617, 7.267, 18.295], [6.915, 7.383, 17.999], [4.222, 3.778, 20.412], [0.34, 3.781, 21.886], [5.572, 1.97, 17.795], [5.842, 9.086, 17.789], [5.637, 5.533, 19.929], [3.107, 5.528, 20.124], [2.782, 0.277, 21.935], [8.204, 4.29, 14.465], [6.885, 2.027, 21.512], [0.711, 5.294, 17.86], [8.359, 5.528, 20.124], [6.886, 9.026, 21.512], [2.209, 4.016, 17.745], [4.579, 9.016, 16.165], [9.688, 1.652, 15.797], [8.031, 7.276, 21.936], [5.59, 3.781, 21.884], [5.634, 2.031, 19.927], [5.763, 5.679, 17.85], [1.636, 9.025, 21.514], [2.13, 9.39, 16.979], [1.996, 4.57, 11.716], [1.636, 5.527, 21.515], [4.223, 7.278, 20.413], [9.736, 10.461, 18.137], [6.118, 5.396, 14.213], [1.636, 2.027, 21.512], [0.34, 0.281, 21.886], [1.688, 1.548, 15.84], [9.473, 3.778, 20.412], [9.472, 7.279, 20.413], [0.34, 7.282, 21.888], [0.385, 2.032, 19.929], [1.945, 5.744, 15.805], [4.183, 2.023, 16.249], [0.474, 6.677, 14.736], [8.349, 0.435, 16.853], [3.108, 9.027, 20.124], [2.16, 7.934, 14.643], [8.386, 7.177, 16.567], [8.031, 0.276, 21.935], [9.697, 3.92, 18.175], [2.646, 3.547, 15.922], [7.342, 2.309, 16.748], [2.781, 7.275, 21.937], [3.108, 2.03, 20.123], [4.03, 4.296, 14.678], [8.358, 9.028, 20.124], [3.145, 7.436, 16.549], [2.782, 3.777, 21.938], [8.137, 6.667, 14.595], [9.472, 0.279, 20.411], [4.373, 0.267, 18.162], [3.315, 0.166, 16.048], [9.92, 5.648, 16.228], [4.221, 0.278, 20.412], [5.59, 0.282, 21.885], [0.387, 5.532, 19.93], [8.358, 2.029, 20.122], [5.589, 7.281, 21.888], [0.432, 8.788, 17.829], [0.386, 9.031, 19.928], [7.559, 9.178, 16.344], [6.871, 0.322, 18.185], [6.887, 5.527, 21.514], [5.637, 9.031, 19.93], [4.401, 7.331, 18.243], [10.183, 8.22, 15.923], [8.032, 3.777, 21.937], [8.839, 3.745, 16.268], [7.496, 5.455, 14.394], [7.444, 5.191, 16.907], [4.952, 3.836, 18.22], [4.742, 6.053, 16.065], [0.463, 2.118, 15.644], [4.977, 5.216, 14.912], [2.827, 10.144, 14.158], [2.144, 9.045, 13.779], [1.709, 7.127, 17.96], [0.545, 3.471, 15.428]]}, "structure_after_r2SCAN": {"cell_angstrom": [10.5, 10.5, 27.0], "elements": "O Si Si O O Si Si O O Si O O Si O O O O O Si O O O O O O O O O Si O O Si O O O Si Si O O O Si O O O Si O O Si O O Si Si Si O Si O O O O Si O O Si Si Si O Si Si O O O O O O Hf O Hf Hf O O O O Hf Hf O Hf O O O O O O Hf Hf O O Hf Hf O O Hf O O Hf Hf O O O O Hf Hf O O Hf O O Hf O O O O O Hf O O Hf O Hf O Hf O O O O Hf O O O Hf O O O O Hf B O O O B B O B O O", "tags": "0111010000010110100011110101010100000000111101111010001110010101110110011122112221212211122212112211221222211112112111221212121112222212112211211111111111", "positions_angstrom": [[0.079, 10.281, 7.414], [7.42, 2.943, 11.324], [6.873, 5.615, 10.43], [1.139, 3.505, 9.526], [1.404, 2.57, 7.211], [6.445, 3.231, 8.775], [5.028, 10.358, 6.779], [2.867, 2.865, 5.1], [10.083, 4.404, 7.434], [9.795, 4.608, 5.823], [2.537, 8.238, 8.183], [7.601, 2.637, 9.73], [1.362, 2.436, 5.589], [9.19, 8.301, 11.382], [4.731, 0.273, 10.797], [9.0, 10.304, 5.255], [7.782, 6.814, 9.864], [5.268, 10.115, 8.358], [1.043, 3.939, 8.01], [8.203, 4.44, 5.472], [8.744, 9.122, 8.907], [5.611, 6.237, 11.221], [0.684, 2.294, 11.674], [0.743, 9.022, 9.92], [4.459, 1.349, 6.475], [10.189, 0.014, 12.038], [0.972, 0.906, 5.199], [4.452, 8.222, 9.989], [0.024, 10.211, 5.777], [0.408, 6.125, 12.525], [4.045, 9.175, 6.246], [4.736, 1.885, 10.706], [6.815, 3.069, 7.255], [0.403, 8.743, 5.256], [2.076, 5.134, 7.616], [9.358, 0.05, 8.467], [3.682, 5.298, 7.838], [0.218, 3.483, 5.062], [10.279, 6.094, 5.373], [7.656, 1.917, 5.136], [4.226, 6.734, 10.563], [1.208, 8.588, 12.481], [7.605, 4.566, 11.436], [3.218, 2.334, 10.974], [0.621, 7.326, 5.996], [3.834, 5.625, 9.424], [5.896, 2.477, 11.711], [5.308, 9.576, 9.886], [6.774, 9.222, 10.495], [2.228, 7.192, 5.785], [0.11, 9.088, 11.435], [4.264, 2.882, 5.947], [7.805, 0.562, 6.001], [8.265, 0.832, 7.546], [9.91, 1.393, 11.286], [5.109, 2.424, 9.219], [6.363, 4.813, 9.115], [6.435, 10.212, 5.996], [4.238, 3.925, 7.204], [1.603, 6.047, 11.435], [4.31, 6.599, 7.084], [1.105, 6.517, 9.937], [3.308, 7.849, 6.794], [1.83, 3.133, 10.932], [1.128, 7.793, 8.889], [9.78, 1.006, 9.707], [7.058, 3.302, 5.684], [8.102, 8.359, 10.178], [3.032, 6.827, 11.65], [5.545, 3.432, 5.067], [0.199, 7.421, 7.58], [8.602, 2.066, 11.966], [9.369, 6.84, 17.942], [6.663, 6.963, 17.651], [3.968, 3.365, 20.065], [0.086, 3.368, 21.539], [5.346, 1.584, 17.457], [5.62, 8.678, 17.457], [5.384, 5.12, 19.582], [2.854, 5.115, 19.777], [2.528, -0.136, 21.588], [7.892, 3.9, 14.133], [6.632, 1.614, 21.165], [0.433, 4.911, 17.514], [8.105, 5.116, 19.777], [6.633, 8.614, 21.165], [1.93, 3.619, 17.445], [4.333, 8.607, 15.88], [9.442, 1.233, 15.443], [7.777, 6.864, 21.589], [5.337, 3.368, 21.537], [5.381, 1.618, 19.58], [5.51, 5.256, 17.505], [1.383, 8.613, 21.167], [1.878, 9.001, 16.707], [2.099, 4.528, 11.633], [1.382, 5.114, 21.168], [3.969, 6.865, 20.066], [9.459, 10.056, 17.791], [5.789, 4.936, 13.847], [1.382, 1.614, 21.165], [0.087, -0.132, 21.538], [1.429, 1.139, 15.567], [9.22, 3.365, 20.065], [9.219, 6.867, 20.065], [0.086, 6.87, 21.541], [0.132, 1.619, 19.582], [1.692, 5.346, 15.525], [3.94, 1.66, 15.949], [0.27, 6.335, 14.465], [8.094, 0.027, 16.491], [2.855, 8.614, 19.777], [1.989, 7.563, 14.41], [8.112, 6.776, 16.218], [7.778, -0.136, 21.588], [9.434, 3.523, 17.814], [2.379, 3.151, 15.627], [7.1, 1.909, 16.407], [2.527, 6.862, 21.59], [2.854, 1.617, 19.776], [3.692, 3.896, 14.315], [8.104, 8.616, 19.777], [2.912, 7.036, 16.272], [2.528, 3.364, 21.591], [7.738, 6.283, 14.288], [9.218, -0.134, 20.064], [4.138, -0.126, 17.825], [3.082, -0.207, 15.827], [9.651, 5.261, 15.852], [3.968, -0.134, 20.064], [5.336, -0.131, 21.538], [0.134, 5.12, 19.583], [8.105, 1.616, 19.775], [5.336, 6.868, 21.541], [0.17, 8.393, 17.5], [0.133, 8.618, 19.581], [7.308, 8.768, 16.012], [6.631, -0.079, 17.836], [6.633, 5.114, 21.167], [5.383, 8.618, 19.582], [4.167, 6.909, 17.923], [9.927, 7.85, 15.59], [7.778, 3.364, 21.59], [8.581, 3.342, 15.91], [7.158, 5.056, 14.056], [7.189, 4.767, 16.579], [4.696, 3.43, 17.885], [4.465, 5.612, 15.733], [0.212, 1.712, 15.331], [4.657, 4.792, 14.56], [2.718, 9.778, 13.927], [2.015, 8.696, 13.586], [1.448, 6.738, 17.652], [0.294, 3.067, 15.099]]}, "run_times": ["melt and quench of 2 cells with the learned potential PET-MAD, 64 runs (154 atoms): 2,157 to 5,452 s each on 4 vCPUs (AMD EPYC, Intel Xeon).", "r²SCAN relaxation, 128 runs (154 atoms): 102 to 802 s each on 16 vCPUs (AMD EPYC, Intel Xeon).", "HSE06 single point, 4 runs (154 atoms): 323 to 417 s each on 16 vCPUs (AMD EPYC)."]}